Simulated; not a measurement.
{"material": "amorphous SiO₂/largely crystalline HfO₂ with an oxide layer of 75% C and 25% La", "family": "dipole layers between amorphous silica and largely crystalline hafnia", "design": {"dopant": "La", "codopant": "C", "share": 75}, "added_cations_1e14_per_cm2": {"C": 5.44, "La": 1.81}, "method": "Learned potentials made this structure. NEP89 quenched the two films, and PET-MAD relaxed them, and then, with every mass set to 25 u, melted the middle of the stack at 5000 K, held it at 3200 K for 4.5 ps, cooled it to 1400 K in 9 ps and then to 100 K, and relaxed it. r²SCAN at 500 eV (PAW, Γ point, dipole correction) then relaxed it for up to 12 steps, towards 0.12 eV/Å. Atoms tagged 0 stayed where the potentials put them, and those tagged 2 moved as one body. The undoped stacks' and crystalline oxides' values were calculated beforehand in the DFT code, with the same PAW files. A threshold shift is the vacuum step of a blank, which is the same stack with a layer of HfO₂, less this stack's. In trials with C alone, no chain of bonds joined the silica to the hafnia in 12 of 16 cells. The shift of such a cell is that of two separate faces with the oxide between them, and not of a bonded gate stack. About half of the carbon was free CO₂.", "check_against_measurements": "This method missed its check: for six elements, differences between mean shifts were 0.32 V off, where 0.25 was allowed and predicting no change gives 0.44. That supports a large change's direction, and not its size. The other quantities are unchecked.", "limits": "There is no silicon channel, gate metal or fixed charge, and the layer was put at the interface by hand. The potentials have no explicit long-range electrostatics. PET-MAD's energies favour large dipoles more than r²SCAN's do, so it probably exaggerates differences between layers. The slab's free faces can set its gap. The melt's height is fixed by an assumed volume for each oxide, which the added thickness mostly repeats.", "note": "This is one small glass. Its step scatters from glass to glass by 0.6 to 1.2 V, depending on the layer, so only the mean of many is a prediction. A state's shares are as the DFT code divides it among the atoms, and another division would give other shares.", "zero_of_the_shifts": "The blank only adds HfO₂ to HfO₂, which should shift nothing, yet its vacuum step lies 0.26 ± 0.05 V from that of the stack with no layer, for an unknown cause. So the zero of these shifts is unsure by about that much, and those from the blank were mostly more negative than the measured ones.", "r2SCAN": {"vacuum_step_hafnia_less_silica_eV": -0.821, "slab_gap_eV": 3.51, "highest_filled_state_shares": {"Si": 0.0, "O": 0.94, "Hf": 0.0, "C": 0.03, "La": 0.02}, "lowest_empty_state_shares": {"Si": 0.0, "O": 0.5, "Hf": 0.5, "C": 0.0, "La": 0.0}, "threshold_shift_V": -0.34, "largest_force_left_eV_per_angstrom": 0.166, "dopants": {"C": {"effective_coordination_number": 2.44, "oxygen_bond_angstrom": 1.22, "share_of_its_oxygens_on_Si": 0.0, "share_of_its_oxygens_on_Hf": 0.47}, "La": {"effective_coordination_number": 5.79, "oxygen_bond_angstrom": 2.518, "share_of_its_oxygens_on_Si": 0.21, "share_of_its_oxygens_on_Hf": 0.57}}, "Si_O_Si_bridges": 48, "oxygens_on_one_Si": 1, "O_O_bonds": 0}, "structure_from_the_learned_potentials": {"cell_angstrom": [10.5, 10.5, 31.0], "elements": "Si Si O O Si O Si O Si Si O O O O O O Si O O Si O O Si O O O O O Si O O O O Si O O Si Si O O Si O Si Si O O Si Si O O O O O O Si O O O O O O O Si O O Si O Si Si O O Si O O O O O O Hf O Hf O O O Hf O O O O O O O Hf O O Hf O O O Hf O Hf Hf Hf Hf O Hf O Hf Hf O Hf O O O O O Hf O O Hf Hf O O Hf Hf O O O O O O O O O Hf Hf O O O Hf O Hf Hf C O O C C C O O C O O O O La La O O O O O O C O", "tags": "01010000111000011101111001001111111001100001110001010110001110011110111022211112211121111122122211112122122121122121211221212111121112221121111211111111111111111111111", "positions_angstrom": [[4.026, 0.804, 6.444], [8.033, 3.735, 12.108], [7.85, 9.579, 5.598], [7.648, 6.694, 10.263], [6.425, 9.243, 6.356], [7.815, 1.216, 8.812], [9.622, 6.257, 6.273], [5.628, 2.714, 9.091], [4.723, 7.884, 11.372], [2.796, 2.513, 10.996], [1.208, 5.493, 11.988], [0.784, 2.546, 5.753], [5.471, 4.987, 5.804], [0.204, 5.222, 5.573], [9.85, 6.064, 7.892], [5.321, 7.764, 9.828], [6.929, 2.114, 9.826], [1.772, 9.964, 9.862], [6.724, 6.075, 7.865], [6.306, 6.509, 9.372], [10.374, 4.397, 10.017], [3.635, 3.824, 10.567], [0.409, 4.15, 11.54], [9.876, 7.841, 5.926], [8.093, 5.905, 5.764], [4.36, 9.306, 12.055], [2.8, 4.302, 5.692], [1.184, 4.244, 7.766], [7.464, 6.762, 11.874], [6.398, 1.113, 10.976], [1.568, 6.269, 9.486], [2.316, 1.963, 9.561], [7.275, 2.568, 12.982], [4.71, 4.026, 9.381], [5.592, 5.209, 9.994], [3.598, 0.368, 7.977], [8.024, 10.09, 8.721], [1.878, 6.645, 11.05], [5.986, 7.348, 12.317], [4.524, 2.376, 6.288], [1.084, 0.961, 6.056], [5.212, 10.276, 5.972], [9.383, 9.387, 6.168], [8.712, 9.439, 11.726], [9.622, 3.736, 12.423], [3.719, 1.558, 11.887], [1.238, 4.073, 6.154], [2.177, 0.593, 8.766], [4.113, 4.438, 7.945], [5.473, 0.537, 13.403], [6.049, 7.687, 5.957], [3.446, 6.871, 11.399], [2.629, 0.649, 5.575], [8.137, 9.482, 10.212], [6.716, 1.079, 12.549], [6.734, 9.429, 7.958], [9.28, 9.691, 7.773], [1.032, 0.646, 7.644], [7.765, 3.308, 10.553], [1.437, 2.928, 11.751], [1.117, 7.998, 11.431], [10.432, 10.447, 5.475], [4.257, 4.004, 6.387], [7.834, 10.372, 12.76], [7.579, 5.259, 12.465], [1.229, 9.602, 11.362], [10.191, 10.056, 11.662], [0.467, 5.274, 8.786], [3.718, 0.22, 12.864], [8.524, 7.923, 12.353], [2.122, 10.236, 12.515], [6.55, 6.152, 6.271], [5.534, 9.731, 24.714], [7.999, 8.312, 23.371], [2.984, 9.854, 24.827], [2.119, 9.863, 21.122], [4.563, 6.631, 21.238], [0.328, 1.08, 22.893], [2.896, 1.434, 16.166], [0.007, 9.882, 24.87], [9.835, 1.308, 24.517], [6.355, 6.671, 15.426], [0.323, 8.149, 22.896], [2.936, 7.584, 18.882], [9.602, 4.645, 24.384], [7.766, 6.139, 21.334], [4.373, 0.866, 17.202], [2.119, 1.626, 18.838], [4.205, 2.792, 20.962], [9.471, 2.425, 20.188], [3.095, 6.512, 24.754], [8.023, 4.46, 23.2], [5.994, 1.79, 20.871], [0.599, 2.971, 24.663], [8.468, 6.337, 24.845], [6.755, 9.916, 23.144], [3.013, 3.525, 16.322], [5.239, 5.244, 19.256], [5.428, 4.862, 22.755], [6.36, 6.717, 20.028], [5.563, 1.256, 22.908], [8.903, 8.277, 17.954], [4.238, 8.194, 24.265], [1.928, 2.967, 23.138], [3.533, 8.292, 20.715], [2.751, 8.221, 22.851], [1.64, 9.918, 23.22], [5.205, 8.869, 16.741], [4.29, 1.008, 24.518], [0.714, 3.038, 19.273], [2.405, 4.502, 19.466], [9.66, 7.987, 24.422], [0.408, 6.397, 24.726], [5.266, 8.632, 22.477], [2.829, 4.759, 22.91], [7.186, 3.292, 21.101], [5.816, 1.698, 25.525], [3.878, 4.79, 20.764], [5.313, 8.382, 19.478], [8.686, 2.917, 25.226], [6.964, 6.286, 23.327], [8.925, 4.276, 21.17], [8.074, 0.827, 23.796], [4.526, 0.199, 20.149], [4.358, 4.895, 24.419], [1.353, 6.275, 19.114], [10.274, 4.894, 19.786], [0.016, 7.188, 18.074], [7.382, 6.999, 18.404], [3.514, 2.972, 24.588], [2.399, 5.54, 17.059], [0.044, 4.662, 22.614], [1.949, 6.651, 21.054], [5.587, 6.724, 24.701], [2.768, 1.103, 22.996], [1.722, 6.422, 23.156], [8.486, 0.546, 19.519], [7.329, 0.194, 21.216], [6.046, 4.25, 25.205], [1.544, 2.73, 21.159], [5.537, 10.187, 18.349], [1.105, 0.653, 16.526], [2.819, 1.178, 20.583], [6.876, 2.765, 24.286], [7.667, 6.614, 15.708], [3.454, 7.516, 14.865], [9.368, 9.326, 19.605], [0.124, 2.042, 14.451], [2.138, 4.292, 16.888], [2.338, 7.877, 14.893], [7.487, 9.897, 18.016], [7.062, 1.209, 15.751], [0.002, 0.371, 17.134], [9.604, 1.512, 14.402], [8.185, 7.867, 15.858], [1.163, 2.562, 14.53], [9.924, 9.81, 16.823], [6.35, 9.056, 14.868], [4.679, 6.705, 17.292], [6.608, 1.444, 19.002], [3.351, 0.523, 14.482], [6.113, 3.289, 16.125], [1.022, 3.811, 17.294], [10.029, 1.214, 18.005], [1.255, 8.242, 14.934], [6.586, 2.256, 15.943], [8.32, 5.608, 15.802]]}, "structure_after_r2SCAN": {"cell_angstrom": [10.5, 10.5, 31.0], "elements": "Si Si O O Si O Si O Si Si O O O O O O Si O O Si O O Si O O O O O Si O O O O Si O O Si Si O O Si O Si Si O O Si Si O O O O O O Si O O O O O O O Si O O Si O Si Si O O Si O O O O O O Hf O Hf O O O Hf O O O O O O O Hf O O Hf O O O Hf O Hf Hf Hf Hf O Hf O Hf Hf O Hf O O O O O Hf O O Hf Hf O O Hf Hf O O O O O O O O O Hf Hf O O O Hf O Hf Hf C O O C C C O O C O O O O La La O O O O O O C O", "tags": "01010000111000011101111001001111111001100001110001010110001110011110111022211112211121111122122211112122122121122121211221212111121112221121111211111111111111111111111", "positions_angstrom": [[4.026, 0.804, 6.444], [8.034, 3.708, 12.125], [7.85, 9.579, 5.598], [7.658, 6.682, 10.22], [6.425, 9.243, 6.356], [7.815, 1.216, 8.812], [9.622, 6.257, 6.273], [5.628, 2.714, 9.091], [4.726, 7.865, 11.298], [2.814, 2.49, 11.041], [1.226, 5.482, 11.977], [0.784, 2.546, 5.753], [5.471, 4.987, 5.804], [0.204, 5.222, 5.573], [9.85, 6.064, 7.892], [5.316, 7.749, 9.762], [6.925, 2.106, 9.833], [1.77, 9.903, 9.788], [6.724, 6.075, 7.865], [6.304, 6.493, 9.356], [10.37, 4.405, 10.018], [3.638, 3.801, 10.572], [0.408, 4.147, 11.538], [9.876, 7.841, 5.926], [8.093, 5.905, 5.764], [4.332, 9.292, 11.911], [2.8, 4.302, 5.692], [1.184, 4.244, 7.766], [7.477, 6.743, 11.825], [6.396, 1.094, 10.97], [1.578, 6.259, 9.47], [2.326, 1.922, 9.613], [7.289, 2.522, 12.983], [4.705, 4.018, 9.386], [5.59, 5.203, 9.992], [3.598, 0.368, 7.977], [8.024, 10.09, 8.721], [1.9, 6.625, 11.031], [6.003, 7.367, 12.252], [4.524, 2.376, 6.288], [1.084, 0.961, 6.056], [5.212, 10.276, 5.972], [9.383, 9.387, 6.168], [8.727, 9.41, 11.689], [9.627, 3.739, 12.429], [3.747, 1.573, 11.963], [1.238, 4.073, 6.154], [2.177, 0.593, 8.766], [4.113, 4.438, 7.945], [5.505, 0.423, 13.365], [6.049, 7.687, 5.957], [3.474, 6.826, 11.359], [2.629, 0.649, 5.575], [8.119, 9.453, 10.193], [6.732, 1.032, 12.544], [6.734, 9.429, 7.958], [9.28, 9.691, 7.773], [1.032, 0.646, 7.644], [7.772, 3.284, 10.565], [1.434, 2.929, 11.743], [1.157, 7.981, 11.42], [10.432, 10.447, 5.475], [4.257, 4.004, 6.387], [7.867, 10.34, 12.723], [7.566, 5.244, 12.409], [1.242, 9.583, 11.299], [10.2, 10.023, 11.585], [0.467, 5.274, 8.786], [3.748, 0.134, 12.819], [8.541, 7.892, 12.318], [2.121, 10.281, 12.409], [6.55, 6.152, 6.271], [5.613, 8.852, 24.28], [8.079, 7.433, 22.937], [3.064, 8.976, 24.393], [2.185, 8.992, 20.694], [4.662, 5.772, 20.825], [0.417, 0.209, 22.465], [2.927, 0.894, 16.177], [0.086, 9.004, 24.436], [9.915, 0.429, 24.083], [6.276, 6.229, 14.968], [0.4, 7.255, 22.456], [2.937, 6.78, 18.49], [9.682, 3.767, 23.95], [7.807, 5.266, 20.871], [4.528, 0.233, 16.972], [2.25, 0.778, 18.372], [4.233, 1.959, 20.544], [9.521, 1.576, 19.795], [3.175, 5.633, 24.321], [8.103, 3.581, 22.766], [6.036, 0.965, 20.486], [0.679, 2.092, 24.23], [8.548, 5.459, 24.411], [6.835, 9.037, 22.71], [3.333, 2.997, 16.067], [5.213, 4.433, 18.787], [5.508, 3.985, 22.328], [6.392, 5.846, 19.548], [5.643, 0.377, 22.474], [8.908, 7.466, 17.473], [4.318, 7.315, 23.831], [2.008, 2.088, 22.704], [3.62, 7.43, 20.315], [2.831, 7.342, 22.417], [1.72, 9.039, 22.787], [5.062, 8.196, 16.383], [4.37, 0.129, 24.084], [0.757, 2.176, 18.86], [2.41, 3.642, 19.026], [9.74, 7.108, 23.988], [0.488, 5.519, 24.292], [5.323, 7.795, 22.036], [2.908, 3.88, 22.476], [7.24, 2.452, 20.695], [5.896, 0.819, 25.092], [3.889, 3.967, 20.314], [5.352, 7.536, 19.061], [8.766, 2.039, 24.792], [7.044, 5.407, 22.893], [8.971, 3.433, 20.745], [8.154, -0.051, 23.362], [4.599, -0.638, 19.808], [4.438, 4.016, 23.985], [1.372, 5.453, 18.704], [10.318, 4.013, 19.318], [-0.011, 6.355, 17.714], [7.376, 6.2, 17.916], [3.594, 2.093, 24.154], [2.237, 4.816, 16.717], [0.123, 3.795, 22.176], [2.079, 5.712, 20.638], [5.667, 5.845, 24.267], [2.848, 0.224, 22.562], [1.802, 5.543, 22.722], [8.52, -0.232, 19.061], [7.39, -0.632, 20.78], [6.126, 3.372, 24.772], [1.588, 1.83, 20.71], [5.566, 9.388, 17.997], [1.157, -0.131, 16.082], [2.881, 0.307, 20.166], [6.955, 1.886, 23.852], [7.564, 6.008, 15.21], [2.944, 6.812, 14.736], [9.26, 8.49, 19.147], [0.336, 1.656, 14.223], [2.276, 3.553, 16.536], [1.801, 7.04, 14.588], [7.467, 9.144, 17.378], [7.255, 0.956, 15.615], [0.092, -0.418, 16.723], [9.76, 1.24, 14.197], [8.22, 7.185, 15.403], [1.415, 2.086, 14.279], [9.998, 9.017, 16.45], [6.502, 8.777, 14.786], [4.631, 5.999, 16.786], [6.683, 0.629, 18.624], [3.411, 0.147, 14.436], [6.212, 2.91, 16.308], [1.272, 2.786, 16.825], [10.128, 0.421, 17.628], [0.686, 7.268, 14.431], [6.723, 1.935, 15.967], [8.111, 4.933, 15.253]]}, "run_times": ["melt and quench of 2 cells with the learned potential PET-MAD, 64 runs (167 atoms): 2,798 to 6,594 s each on 4 vCPUs (AMD EPYC, Intel Xeon).", "r²SCAN relaxation, 121 runs (167 atoms): 194 to 1,022 s each on 16 vCPUs (AMD EPYC, Intel Xeon).", "HSE06 single point, 4 runs (167 atoms): 457 to 934 s each on 16 vCPUs (AMD EPYC, Intel Xeon)."]}